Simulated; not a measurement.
{"formula": "Mn3In2I8", "space_group": "C2/m", "property": "magnetic ordering temperature, exchange couplings and magnons", "method": {"name": "r²SCAN+U+rVV10 (U = 1.7 eV on Mn) fit to collinear orders' energies, with a classical Monte Carlo", "program": "The DFT code and UppASD 6.0.2", "known_error": "On oxides and fluorides with a U it was mostly too low, and came within a quarter of the measured ordering temperature for 7 of 9 in our first test but only 1 of 11 in a second, where it gave 0.1 to 2 times the measured one, and it was far too high for a ferromagnetic iodide."}, "notes": ["These values belong to the calculated collinear order, which may well not be the real one, and another order would have others.", "The couplings are from the energies of collinear orders, with the relaxed crystal held. 19 runs were made, in cells of up to 26 atoms. The k-meshes have 12 to 24 points.", "The Curie–Weiss temperature is much rougher than an ordering temperature, and can have the wrong sign where couplings compete.", "With the same couplings, quantum spins S would have mean-field and Curie–Weiss temperatures (S + 1)/S times as large as these classical ones.", "With a U the couplings and magnons may still be too strong. Classical spins order too low, which can hide that in the temperature.", "An element's sites are numbered as they come in the structure.", "The values leave out spin–orbit coupling.", "The remaining notes are on the crystal's structure and ground state.", "In our tests on five chlorides and bromides, the gap in r²SCAN with a U was up to 1.5 eV too narrow.", "r²SCAN+U+rVV10 can choose the wrong magnetic order, or give one to a crystal that really has none."], "caution": "Some of these results are doubtful; see the notes after them.", "values": {"neel_temperature_K": null}, "structure": {"cell": {"a": 15.695, "b": 8.536, "c": 7.379, "beta": 90.39}, "sites": [["Mn", "2a", 0, 0, 0], ["Mn", "4h", 0, 0.2547, 0.5], ["In", "4i", 0.2661, 0, 0.9838], ["I", "4i", 0.1052, 0, 0.3364], ["I", "4i", 0.3885, 0, 0.6295], ["I", "8j", 0.1018, 0.2396, 0.8281]], "relaxed_in": "r²SCAN+U+rVV10 (U = 1.7 eV on Mn)", "starting_structure": "a calculated one from the Alexandria database"}, "ground_state": {"method": "r²SCAN+U+rVV10", "program": "dft", "energy_above_hull_meV_per_atom": 68, "magnetic_order": "antiferromagnetic"}, "notes_on_the_results": {"notes": ["The fit is too poor for any of the figures below to be given as a value. Such a misfit comes from couplings of more than two spins, from orbitals that are filled differently in different orders, or from longer couplings than could be fitted.", "They are fitted to E = −Σ J e·e over pairs of unit vectors, so a positive J favours parallel spins. There are 7 couplings, out to 7.8 Å, which take in those of longer bonds. Of the couplings, 3 are too small to tell from none, and taken as none. The fit misses the energies by 0.35 meV per spin, where those energies span 2.7 meV per spin. The spins are Mn1 5.0 and Mn2 5.0 μB, by the orders' net moments.", "The chief couplings in meV, each with the first atom's number of such neighbours and how their spins lie: Mn1–Mn2 +0.72 (4 at 4.28 Å, parallel); Mn2–Mn2 +0.77 (1 at 4.35 Å, parallel), −0.59 (2 at 7.38 Å, parallel), −0.53 (2 at 7.85 Å, opposed).", "All of one atom's couplings add up to: Mn1 +2.87, Mn2 +2.07 meV. In such a sum each counts as positive where it favours this order. In the model, parallel spins lie 0.70 meV per spin above this order, with the structure held.", "Cooled in UppASD, the model ends in a spiral or canted state, 0.12 meV per spin below this order. That gain is 9.6% of the cooled state's energy. In that state the Mn1–Mn2 pairs at 4.28 Å that are parallel in this order have a mean cosine of +0.61, and the Mn2–Mn2 pairs at 7.38 Å that are parallel in this order have a mean cosine of −0.27. The gain is under twice what the fit misses its own energies by, so it doesn't show which state is really lower.", "In a classical Monte Carlo (UppASD) the cooled state orders at 5.2 K, against 12 K in mean field. That state isn't the collinear order that was calculated. The Curie–Weiss temperature is +3.6 K for these classical spins."]}, "run_times": {"this_property": ["r²SCAN+U+rVV10 single point, 16 runs (26 atoms, spin-polarised): from 7 s to 55 s (both of those: 12 k-points) on 16 vCPUs, summing to 5.0 min.", "r²SCAN+U+rVV10 single point, 3 runs (13 atoms, 24 k-points, spin-polarised): 23 to 33 s each on 4 vCPUs (Intel Xeon), summing to 80 s.", "UppASD, classical Heisenberg Monte Carlo temperature scan with the model's ground state (6 spins and 18 couplings per cell, supercells of some thousands of spins): 18 s on 16 vCPUs (AMD EPYC).", "Together these used 89 vCPU-minutes."]}}